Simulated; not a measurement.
{"formula": "Au4GaBi5", "space_group": "C2/m", "property": "Bader charges", "method": {"name": "r²SCAN+rVV10, with Bader's analysis of the density", "program": "our DFT code", "known_error": "In our tests on over 100 crystals, our DFT code's and VASP's mean charges of an element differed by 0.01 e in the median, and by about 0.3 e at most, in perchlorates, where our DFT code's match a calculation with all the electrons."}, "notes": ["Sites are numbered by element in the order of the structure's list, and are given only where an element's atoms differ by 0.05 e or more.", "A Bader charge is not an oxidation state: in a salt it's usually smaller, and in an alloy it also counts how the atoms share the space.", "Our own script averages the atoms' charges, and gives any maximum of the density on a bond between two like atoms of a non-metal or metalloid to those atoms.", "Electrons between the atoms, as in an electride, count as an atom's unless the density has a maximum there.", "The values leave out spin–orbit coupling."], "structure": {"cell": {"a": 16.552, "b": 4.23, "c": 7.241, "beta": 88.25}, "sites": [["Au", "4i", 0.1545, 0, 0.8849], ["Au", "4i", 0.4844, 0, 0.2093], ["Ga", "2a", 0, 0, 0], ["Bi", "2c", 0, 0, 0.5], ["Bi", "4i", 0.3274, 0, 0.3901], ["Bi", "4i", 0.3368, 0, 0.8473]], "relaxed_in": "r²SCAN+rVV10", "starting_structure": "a calculated one from the Alexandria database"}, "values": {"mean_charges_e": {"Au": -0.65, "Ga": 0.66, "Bi": 0.39}, "charges_of_unlike_sites_e": {"Bi1": 0.44, "Bi2": 0.24, "Bi3": 0.52}, "mean_basin_volumes_Å3": {"Au": 23.4, "Ga": 13.7, "Bi": 29.2}}, "ground_state": {"method": "r²SCAN+rVV10", "program": "our DFT code", "energy_above_hull_meV_per_atom": 89, "magnetic_order": "none"}, "run_times": {"this_property": ["Our DFT code, r²SCAN+rVV10 single point with Bader charges (10 atoms, 360 k-points): 32 s on 16 vCPUs (Intel Xeon)."]}}